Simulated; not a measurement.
{"formula": "SrCu3As2", "space_group": "C2/m", "property": "electric field gradients and quadrupole couplings", "method": {"name": "r²SCAN", "program": "dft", "known_error": "In our tests on 74 crystals, 83 quadrupole couplings of various elements lay typically 10% from the measured ones, and within 25% four times in five, though small ones can be far off."}, "notes": ["The gradients are for atoms at rest. Vzz is the tensor's principal value of largest size. A coupling is the size of eQVzz/h, for the isotope's tabulated quadrupole moment Q (Stone, IAEA, INDC(NDS)-0833, 2021). A site's number counts its element's sites in the structure's order."], "caution": "Some of these results are doubtful; see the notes after them.", "structure": {"cell": {"a": 15.437, "b": 4.049, "c": 7.522, "beta": 114.1}, "sites": [["Sr", "4i", 0.143, 0, 0.0608], ["Cu", "4i", 0.0481, 0, 0.3973], ["Cu", "4i", 0.3093, 0, 0.5458], ["Cu", "4i", 0.4109, 0, 0.3619], ["As", "4i", 0.1955, 0, 0.69], ["As", "4i", 0.4782, 0, 0.7909]], "relaxed_in": "r²SCAN", "starting_structure": "a calculated one from the Alexandria database"}, "values": {"sites": {"Sr": {"Vzz_1e21_V_per_m2": -1.03, "asymmetry": 0.2, "isotope": "87Sr", "quadrupole_coupling_size_MHz": 7.57, "highest_NQR_line_MHz": 1.26}, "Cu1": {"Vzz_1e21_V_per_m2": 1.87, "asymmetry": 0.32, "Vzz_axis": "at 77° to its shortest bond (to As)", "isotope": "63Cu", "quadrupole_coupling_size_MHz": 9.94, "highest_NQR_line_MHz": 5.06}, "Cu2": {"Vzz_1e21_V_per_m2": -1.78, "asymmetry": 0.1, "Vzz_axis": "at 18° to its shortest bond (to As)", "isotope": "63Cu", "quadrupole_coupling_size_MHz": 9.47, "highest_NQR_line_MHz": 4.74}, "Cu3": {"Vzz_1e21_V_per_m2": 2.5, "asymmetry": 0.49, "Vzz_axis": "at 79° to its shortest bond (to As)", "isotope": "63Cu", "quadrupole_coupling_size_MHz": 13.3, "highest_NQR_line_MHz": 6.91}, "As1": {"Vzz_1e21_V_per_m2": 4.61, "asymmetry": 0.83, "isotope": "75As", "quadrupole_coupling_size_MHz": 34.7, "highest_NQR_line_MHz": 19.2}, "As2": {"Vzz_1e21_V_per_m2": 16.5, "asymmetry": 0.06, "isotope": "75As", "quadrupole_coupling_size_MHz": 124, "highest_NQR_line_MHz": 62.0}}}, "ground_state": {"method": "r²SCAN", "program": "dft", "energy_above_hull_meV_per_atom": 5, "magnetic_order": "none"}, "notes_on_the_results": {"notes": ["By Löwdin's projections, Cu1's d orbitals hold 9.76 electrons, and dxy + dx²−y² − (dxz + dyz)/2 − dz² is −0.07, with z along the axis of Vzz; Cu2's d orbitals hold 9.77 electrons, and dxy + dx²−y² − (dxz + dyz)/2 − dz² is +0.04, with z along the axis of Vzz; Cu3's d orbitals hold 9.75 electrons, and dxy + dx²−y² − (dxz + dyz)/2 − dz² is −0.02, with z along the axis of Vzz. These counts move charge from anions to cations, so they compare only between sites with like neighbours, and to about 0.03 electron. A positive imbalance makes Vzz more positive, but uneven p orbitals, which aren't counted, often outweigh it.", "At Sr, As1 and As2, a coarser mesh of k-points may change the gradient by up to a quarter, or by 0.04 × 10²¹ V/m² where it is small.", "Where the asymmetry is near 1, Vzz's sign and axis say little."]}, "run_times": {"this_property": ["r²SCAN single point with electric field gradients, 2 runs (12 atoms): 13 s (432 k-points) and 37 s (1,024 k-points) on 16 vCPUs (AMD EPYC).", "r²SCAN single point (12 atoms, 432 k-points): 26 s on 16 vCPUs (AMD EPYC).", "Together these used 20 vCPU-minutes."]}}